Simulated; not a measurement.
{"formula": "La5Ge2C2", "space_group": "Pbam", "property": "plasma frequency and Fermi velocity", "method": {"name": "r²SCAN", "program": "The DFT code and BoltzTraP2 26.3.1", "known_error": "In our tests on 28 metals, its plasma frequencies missed the measured ones by 13% in the median and were mostly too high, most of all in the magnets Fe and FeSn, at 1.7 and 2.6 times the measured."}, "notes": ["BoltzTraP2 interpolated the bands from 6666 irreducible k-points. The sums over the Fermi surface are at 300 K, without spin–orbit coupling. The plasma frequency is Drude's, unscreened. All electrons are taken to have one mean free path λ, which isn't calculated. Correlations that make electrons heavier are left out.", "These are the figures of the magnetic order that is given, and can change much with that order.", "The remaining notes are on the crystal's structure and ground state.", "r²SCAN can give a metal moments that are too large, or that the real one lacks, and can choose the wrong order."], "caution": "Some of these results are doubtful; see the notes after them.", "values": {"plasma_frequency_eV": 0.96, "rms_fermi_velocity_1e5_m_per_s": 2.4, "resistivity_times_mean_free_path_1e-16_ohm_m2": 137, "lowest_plasma_frequency_eV": 0.84, "highest_plasma_frequency_eV": 1.02, "resistivity_times_mean_free_path_along_best_axis_1e-16_ohm_m2": 124, "resistivity_times_mean_free_path_along_worst_axis_1e-16_ohm_m2": 170}, "structure": {"cell": {"a": 8.242, "b": 12.995, "c": 4.321}, "sites": [["La", "2a", 0, 0, 0], ["La", "4g", 0.1768, 0.289, 0], ["La", "4h", 0.1648, 0.5623, 0.5], ["Ge", "4h", 0.0417, 0.8281, 0.5], ["C", "4g", 0.0422, 0.4542, 0]], "relaxed_in": "r²SCAN", "starting_structure": "a measured one from the Crystallography Open Database"}, "ground_state": {"method": "r²SCAN", "program": "dft", "energy_above_hull_meV_per_atom": 0, "magnetic_order": "antiferromagnetic"}, "notes_on_the_results": {"notes": ["The plasma frequency is 1.02 eV along a, 1.02 along c and 0.84 along b, with a root mean square of 0.96. On their own k-mesh, these sums have 0.16 states per eV and atom at the Fermi level.", "The resistivity times λ is 124 × 10⁻¹⁶ Ω m² along c, 126 along a and 170 along b, with a harmonic mean of 137.", "In this method it has few carriers, whose number rests on a slight overlap of the bands, so these figures are only rough.", "The remaining notes are on the crystal's structure and ground state.", "Its volume ends 6% smaller and its cell's a ends 7% shorter than in the measured structure from which it began, which is beyond the usual error."]}, "run_times": {"this_property": ["r²SCAN single point with band energies, 24 runs (18 atoms, 210 k-points, spin-polarised): from 65 s (bands at 137 k-points) to 3.1 min (bands at 666 k-points) on 16 vCPUs (AMD EPYC), summing to 55 min.", "BoltzTraP2, band interpolation and Boltzmann transport, 5 runs (18 atoms): from 4 s (18 bands, 50 irreducible k-points) to 32 s (20 bands, 2,430 irreducible k-points) on 4 vCPUs (AMD EPYC), summing to 52 s.", "BoltzTraP2, band interpolation and Boltzmann transport (18 atoms, 20 bands, 6,666 irreducible k-points): 2.0 min on 32 vCPUs (AMD EPYC).", "Together these used 16 vCPU-hours."]}}